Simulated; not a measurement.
{"formula": "Ba2Pd3PtIn4", "space_group": "P-4m2", "property": "plasma frequency and Fermi velocity", "method": {"name": "r²SCAN", "program": "The DFT code and BoltzTraP2 26.3.1", "known_error": "In our tests on 28 metals, its plasma frequencies missed the measured ones by 13% in the median and were mostly too high, most of all in the magnets Fe and FeSn, at 1.7 and 2.6 times the measured."}, "notes": ["BoltzTraP2 interpolated the bands from 550 irreducible k-points. The sums over the Fermi surface are at 300 K, without spin–orbit coupling. The plasma frequency is Drude's, unscreened. All electrons are taken to have one mean free path λ, which isn't calculated. Correlations that make electrons heavier are left out."], "structure": {"cell": {"a": 4.837, "c": 10.565}, "sites": [["Ba", "2g", 0, 0.5, 0.2352], ["Pd", "1a", 0, 0, 0], ["Pd", "2g", 0, 0.5, 0.6242], ["Pt", "1b", 0.5, 0.5, 0], ["In", "1c", 0.5, 0.5, 0.5], ["In", "1d", 0, 0, 0.5], ["In", "2g", 0, 0.5, 0.8823]], "relaxed_in": "r²SCAN", "starting_structure": "a calculated one from the Alexandria database"}, "values": {"plasma_frequency_eV": 4.19, "rms_fermi_velocity_1e5_m_per_s": 5.55, "resistivity_times_mean_free_path_1e-16_ohm_m2": 16.5, "lowest_plasma_frequency_eV": 2.89, "highest_plasma_frequency_eV": 4.7, "resistivity_times_mean_free_path_along_best_axis_1e-16_ohm_m2": 12.7, "resistivity_times_mean_free_path_along_worst_axis_1e-16_ohm_m2": 40.7}, "ground_state": {"method": "r²SCAN", "program": "dft", "energy_above_hull_meV_per_atom": 31, "magnetic_order": "none"}, "notes_on_the_results": {"notes": ["The plasma frequency is 4.70 eV in the ab plane and 2.89 along c, with a root mean square of 4.19. On their own k-mesh, these sums have 0.54 states per eV and atom at the Fermi level.", "The resistivity times λ is 12.7 × 10⁻¹⁶ Ω m² in the ab plane and 40.7 along c, with a harmonic mean of 16.5."]}, "run_times": {"this_property": ["r²SCAN single point with band energies (10 atoms, 192 k-points, bands at 40 k-points): 42 s on 4 vCPUs (AMD EPYC).", "r²SCAN single point with band energies, 6 runs (10 atoms, 192 k-points): from 20 s (bands at 93 k-points) to 41 s (bands at 320 k-points) on 16 vCPUs (AMD EPYC), summing to 3.1 min.", "BoltzTraP2, band interpolation and Boltzmann transport, 4 runs (10 atoms, 9 bands): from 4 s (93 irreducible k-points) to 7 s (550 irreducible k-points) on 4 vCPUs (AMD EPYC), summing to 22 s.", "Together these used 54 vCPU-minutes."]}}